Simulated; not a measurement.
{"formula": "LuCuGa2", "space_group": "Cmcm", "property": "orbital make-up of the electronic states", "method": {"name": "r²SCAN, with Löwdin's projections of the states", "program": "our DFT code", "known_error": "In our tests on 61 crystals, our DFT code and VASP agreed within 0.05 eV on a centre and 1 point on a share nine times in ten, but another choice of orbitals often changes a share by 10 to 60% of itself, and typically moves a centre by 0.1 eV, or by 0.3 for an early metal's d and 0.7 for a metal's p."}, "notes": ["Our DFT code projects the states on free atoms' orbitals, made orthogonal by Löwdin's method, and our own script averages over energy, so counts and shares are approximate.", "A shell's centre is the mean energy of the middle 80% of its filled states, over all its element's atoms, and its marks are the means around their 10% and 90% points. Its count includes its share of the bonds, so a formally empty shell has one too.", "Energies are from the Fermi level, and states are counted down to −12 eV, or −17 for Lu 5d, Ga 4s and Ga 4p. A shell may have gaps between its marks, so its centre is a mean and needn't be a level. Weight in a distant band can pull a mark far out, and the centre too.", "Densities of states are of both spins, and are converged to about 5%, except beside narrow peaks and in dips. Those at the Fermi level are averaged over about 0.1 eV, so beside a steep edge they take in its tail.", "The rest of the states lies in shells that aren't named, such as most elements' outer s, or in no orbital, as between the atoms. Most metals' empty p shells aren't projected on, so their neighbours' counts and shares take in part of that weight.", "The d shell of Lu is wide enough to take in part of the neighbours' states, so its weight in the filled states and at the Fermi level can be too high.", "r²SCAN puts Lu's filled 4f levels too high, so their centre is too shallow.", "These states are calculated without spin–orbit coupling, which would split Lu 4f."], "values": {"filled_shells": {"Lu 5d": {"electrons_per_atom": 2.3, "centre_eV": -3.0, "lower_mark_eV": -7.7, "upper_mark_eV": -0.4}, "Lu 4f": {"electrons_per_atom": 14.0, "centre_eV": -5.15, "lower_mark_eV": -5.2, "upper_mark_eV": -5.1}, "Cu 3d": {"electrons_per_atom": 9.6, "centre_eV": -3.79, "lower_mark_eV": -4.5, "upper_mark_eV": -2.9}, "Ga 4s": {"electrons_per_atom": 1.1, "centre_eV": -7.05, "lower_mark_eV": -9.8, "upper_mark_eV": -2.4}, "Ga 4p": {"electrons_per_atom": 2.4, "centre_eV": -3.46, "lower_mark_eV": -7.8, "upper_mark_eV": -1.0}}, "states_at_the_fermi_level_per_eV_per_atom": 0.35, "mean_states_per_eV_per_atom_in_ranges_from_the_fermi_level": {"−1.5 to 0 eV": 0.36, "−0.3 to 0 eV": 0.36, "0 to 0.3 eV": 0.34, "0 to 1.5 eV": 0.34}, "shares_at_the_fermi_level_percent": {"Lu 5d": 44, "Ga 4p": 33, "Cu 3d": 9, "Ga 4s": 8, "the rest": 6}, "states_at_the_fermi_level_per_eV_per_atom_of_its_element": {"Lu 5d": 0.62, "Lu 4f": 0.002, "Cu 3d": 0.13, "Ga 4s": 0.055, "Ga 4p": 0.23}}, "structure": {"cell": {"a": 4.192, "b": 9.896, "c": 6.47}, "sites": [["Lu", "4c", 0, 0.0842, 0.25], ["Cu", "4c", 0, 0.7953, 0.25], ["Ga", "8f", 0, 0.3717, 0.0518]], "relaxed_in": "r²SCAN", "starting_structure": "a calculated one from the Open Quantum Materials Database"}, "ground_state": {"method": "r²SCAN", "program": "our DFT code", "energy_above_hull_meV_per_atom": 5, "magnetic_order": "none"}, "notes_on_the_results": {"notes": ["Within 1.5 eV of the Fermi level the density of states, per eV and atom and averaged over about 0.1 eV, is highest (0.53) at −1.25 eV. Within 1.5 eV of the Fermi level it is lowest (0.23) at −0.50 eV."]}, "run_times": {"this_property": ["Our DFT code, r²SCAN single point with density of states (8 atoms, 486 k-points, 2,890-point k-mesh for the density of states): 87 s on 16 vCPUs (Intel Xeon)."]}}